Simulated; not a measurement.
{"formula": "CaC2O2N2", "space_group": "R3c", "property": "band gap under pressure", "method": {"name": "r²SCAN, from cells of slightly less and more volume with the shape and atoms relaxed, at 0 K", "program": "dft", "known_error": "In our tests of r²SCAN on nine mostly stiff crystals without moments, the gap's dE/d ln V was on average 1.0 eV from the measured one and its dE/dP 7 meV per GPa, though a soft crystal's error per GPa can be many times that."}, "notes": ["The remaining notes are on the crystal's structure and ground state.", "The gap in r²SCAN is typically 20 to 30% too narrow, by our tests."], "caution": "Some of these results are doubtful; see the notes after them.", "values": {"gap_slope_with_pressure_meV_per_GPa": -66.8, "gap_slope_with_log_volume_eV": 4.28, "least_direct_gap_slope_with_log_volume_eV": 4.0, "hydrostatic_bulk_modulus_GPa": 64.0}, "structure": {"cell": {"a": 11.503, "c": 12.074}, "sites": [["Ca", "18b", 0.0063, 0.3585, 0], ["C", "18b", 0.122, 0.0158, 0.1428], ["C", "18b", 0.1307, 0.0441, 0.883], ["O", "18b", 0.1261, 0.4242, 0.8152], ["O", "18b", 0.1663, 0.4086, 0.5448], ["N", "18b", 0.0165, 0.1263, 0.6417], ["N", "18b", 0.0461, 0.1353, 0.3842]], "relaxed_in": "r²SCAN", "starting_structure": "a calculated one from the Materials Project"}, "ground_state": {"method": "r²SCAN", "program": "dft", "energy_above_hull_meV_per_atom": 6, "band_gap_eV": 4.31, "magnetic_order": "none"}, "notes_on_the_results": {"notes": ["With 2% less and more volume (steps of 0.02 in ln V), and the shape and atoms relaxed, the pressure changes by +1.35 and −1.21 GPa, which is a bulk modulus of 64.0 GPa. Each 1% of volume changes a by 0.18% and c by 0.64%.", "The r²SCAN gap changes by −89 meV when squeezed and by +82 meV when stretched, so dE/d ln V is 4.28 eV and dE/dP is −66.8 meV per GPa.", "The least direct gap changes by −83 meV when squeezed and by +77 meV when stretched, so its dE/d ln V is 4.00 eV and its dE/dP is −62.5 meV per GPa.", "Its elastic constants didn't settle whether the structure is mechanically stable, and these results are for it with its symmetry kept."]}, "run_times": {"this_property": ["r²SCAN relaxation in a fixed cell, 5 runs (42 atoms, 108 k-points): from 15 s (1 step) to 40 s (6 steps) on 16 vCPUs (AMD EPYC), summing to 2.1 min.", "r²SCAN single point with band energies, 3 runs (42 atoms, 3×3×3 k-mesh, bands at 24 k-points): 15 to 21 s each on 16 vCPUs (AMD EPYC), summing to 53 s.", "Together these used 48 vCPU-minutes."]}}